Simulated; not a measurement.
{"formula": "La3Ge", "space_group": "P4_2/n", "property": "electric field gradients and quadrupole couplings", "method": {"name": "r²SCAN", "program": "dft", "known_error": "In our tests on 74 crystals, none a known magnet or with a U, 83 quadrupole couplings lay typically 10% from the measured ones, but small ones can be far off, and in four salts with nearly degenerate d orbitals Fe's Mössbauer splittings were mostly 1.6 to 3 times too large."}, "notes": ["The gradients are for atoms at rest. Vzz is the tensor's principal value of largest size. A coupling is the size of eQVzz/h, for the isotope's tabulated quadrupole moment Q (Stone, IAEA, INDC(NDS)-0833, 2021). A site's number counts its element's sites in the structure's order.", "The remaining notes are on the crystal's structure and ground state.", "r²SCAN can give a metal moments that are too large, or that the real one lacks, and can choose the wrong order."], "caution": "Some of these results are doubtful; see the notes after them.", "values": {"sites": {"La1": {"Vzz_1e21_V_per_m2": 12.0, "asymmetry": 0.82, "isotope": "139La", "quadrupole_coupling_size_MHz": 59.8, "highest_NQR_line_MHz": 11.9}, "La2": {"Vzz_1e21_V_per_m2": -10.6, "asymmetry": 0.42, "Vzz_axis": "towards a neighbouring Ge", "isotope": "139La", "quadrupole_coupling_size_MHz": 52.6, "highest_NQR_line_MHz": 11.1}, "La3": {"Vzz_1e21_V_per_m2": -16.9, "asymmetry": 0.14, "isotope": "139La", "quadrupole_coupling_size_MHz": 84.2, "highest_NQR_line_MHz": 18.0}, "Ge": {"Vzz_1e21_V_per_m2": -2.38, "asymmetry": 0.34, "isotope": "73Ge", "quadrupole_coupling_size_MHz": 11.3, "highest_NQR_line_MHz": 1.86}}}, "structure": {"origin_choice": 2, "cell": {"a": 12.829, "c": 6.288}, "sites": [["La", "8g", 0.0276, 0.5714, 0.24], ["La", "8g", 0.1106, 0.2206, 0.0225], ["La", "8g", 0.1385, 0.6657, 0.7214], ["Ge", "8g", 0.0466, 0.2072, 0.5308]], "relaxed_in": "r²SCAN", "starting_structure": "a calculated one from the Open Quantum Materials Database"}, "ground_state": {"method": "r²SCAN", "program": "dft", "energy_above_hull_meV_per_atom": 0, "magnetic_order": "ferrimagnetic"}, "notes_on_the_results": {"notes": ["At Ge, a coarser mesh of k-points may change the gradient by up to a quarter, or by 0.04 × 10²¹ V/m² where it is small.", "The gradients are those of the magnetic state, whose order, uneven filling of the orbitals or slight distortion can give a site a gradient or an asymmetry that the structure's symmetry forbids. Where it makes a site's atoms differ, the largest is given. Vzz runs from +11.5 to +12.0 at La1, from −10.6 to −9.0 at La2 and from −2.38 to −1.82 at Ge. An NQR line leaves out the hyperfine field of that order, which would split it.", "Where the asymmetry is near 1, Vzz's sign and axis say little.", "The remaining notes are on the crystal's structure and ground state.", "In its magnetic order, a distortion shifts atoms by up to 0.08 Å, which is averaged out in the structure that is given."]}, "run_times": {"this_property": ["r²SCAN single point with electric field gradients, with its SCF unconverged, 4 runs (32 atoms, spin-polarised): from 25 min (60 k-points) to 81 min (96 k-points) on 16 vCPUs (AMD EPYC), summing to 3.1 h.", "r²SCAN single point with electric field gradients, 2 runs (32 atoms, spin-polarised): 20 min (60 k-points) and 78 min (96 k-points) on 32 vCPUs.", "Together these used 102 vCPU-hours."]}}